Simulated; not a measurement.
{"formula": "Sr3InGaSn2", "space_group": "Imm2", "property": "electric field gradients and quadrupole couplings", "method": {"name": "r²SCAN", "program": "dft", "known_error": "In our tests on 74 crystals, 83 quadrupole couplings of various elements lay typically 10% from the measured ones, and within 25% four times in five, though small ones can be far off."}, "notes": ["The gradients are for atoms at rest. Vzz is the tensor's principal value of largest size. A coupling is the size of eQVzz/h, for the isotope's tabulated quadrupole moment Q (Stone, IAEA, INDC(NDS)-0833, 2021). A site's number counts its element's sites in the structure's order.", "Spin–orbit coupling is left out, which can move the gradients at and beside In and Sn. In our tests it moved some heavy elements' by next to nothing, and Bi's in Bi₂Se₃ by over half."], "caution": "Some of these results are doubtful; see the notes after them.", "values": {"sites": {"Sr1": {"Vzz_1e21_V_per_m2": -0.77, "asymmetry": 0.13, "isotope": "87Sr", "quadrupole_coupling_size_MHz": 5.71, "highest_NQR_line_MHz": 0.95}, "Sr2": {"Vzz_1e21_V_per_m2": -1.26, "asymmetry": 0.43, "isotope": "87Sr", "quadrupole_coupling_size_MHz": 9.29, "highest_NQR_line_MHz": 1.53}, "Sr3": {"Vzz_1e21_V_per_m2": -2.53, "asymmetry": 0.19, "isotope": "87Sr", "quadrupole_coupling_size_MHz": 18.7, "highest_NQR_line_MHz": 3.1}, "In": {"Vzz_1e21_V_per_m2": -5.78, "asymmetry": 0.27, "isotope": "115In", "quadrupole_coupling_size_MHz": 108, "highest_NQR_line_MHz": 17.9}, "Ga": {"Vzz_1e21_V_per_m2": -2.38, "asymmetry": 0.09, "Vzz_axis": "along c (towards a neighbouring In)", "isotope": "69Ga", "quadrupole_coupling_size_MHz": 9.84, "highest_NQR_line_MHz": 4.93}, "Sn1": {"Vzz_1e21_V_per_m2": -9.99, "asymmetry": 0.8}, "Sn2": {"Vzz_1e21_V_per_m2": -8.92, "asymmetry": 0.1}}}, "structure": {"cell": {"a": 4.541, "b": 4.974, "c": 20.185}, "sites": [["Sr", "2a", 0, 0, 0], ["Sr", "2a", 0, 0, 0.3644], ["Sr", "2b", 0, 0.5, 0.6776], ["In", "2b", 0, 0.5, 0.2423], ["Ga", "2b", 0, 0.5, 0.114], ["Sn", "2a", 0, 0, 0.539], ["Sn", "2a", 0, 0, 0.8272]], "relaxed_in": "r²SCAN", "starting_structure": "a calculated one from the Open Quantum Materials Database"}, "ground_state": {"method": "r²SCAN", "program": "dft", "energy_above_hull_meV_per_atom": 21, "magnetic_order": "none"}, "notes_on_the_results": {"notes": ["By Löwdin's projections, Ga's p orbital along the axis of Vzz holds 0.77 electrons, and the two across it 0.78 each on average. These counts move charge from anions to cations, so they compare only between sites with like neighbours, and to about 0.03 electron. In our tests an imbalance of under 0.2 electron followed the gradient poorly.", "At Sr1, Sr2, Sr3, In, Sn1 and Sn2, a coarser mesh of k-points may change the gradient by up to a quarter, or by 0.04 × 10²¹ V/m² where it is small.", "Where the asymmetry is near 1, Vzz's sign and axis say little."]}, "run_times": {"this_property": ["r²SCAN single point with electric field gradients, 2 runs (7 atoms): 16 s (784 k-points) and 29 s (1,728 k-points) on 16 vCPUs (AMD EPYC).", "r²SCAN single point (7 atoms, 384 k-points): 37 s on 4 vCPUs (AMD EPYC).", "Together these used 14 vCPU-minutes."]}}